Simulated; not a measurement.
{"formula": "CoNi2Rh9", "space_group": "P4/mmm", "property": "magnetic ground state among collinear orders", "method": {"name": "r²SCAN", "program": "dft", "known_error": "On metals of V to Ni other than oxides and halides in our tests, it told rightly whether a magnet has a net moment or is an antiferromagnet in 82 of 96, made strong magnets' net moments 14% too large on average, and gave moments to 13 of 22 that have no magnetic order. Its competing phases and elements may have used any of our builds. Put on one zero, their energies agreed within 0.13 meV per atom in nine of ten, but about one magnetic run in fifty ended in another state."}, "notes": ["The moments are spins alone, and a site's is that within a sphere whose radius is about 0.4 of its atom's shortest bond.", "A label such as Rh1 counts that element's sites, in the structure's order.", "Moments that are too large can reverse the polarisation's sign, as they do in iron.", "r²SCAN puts the magnetic metals Cr, Fe and Co too low in energy beside many of their compounds, so one that has been made can seem unstable, most of all where that element is among its competing phases.", "In our tests r²SCAN made most magnetic metals' net moments too large, a few by over half. A weak moment can be several times too large, and even a large one may not be real."], "caution": "Some of these results are doubtful; see the notes after them.", "structure": {"cell": {"a": 3.757, "c": 11.206}, "sites": [["Co", "1a", 0, 0, 0], ["Ni", "2g", 0, 0, 0.3342], ["Rh", "1c", 0.5, 0.5, 0], ["Rh", "2e", 0, 0.5, 0.5], ["Rh", "2h", 0.5, 0.5, 0.3333], ["Rh", "4i", 0, 0.5, 0.166]], "relaxed_in": "r²SCAN", "starting_structure": "a calculated one from the Alexandria database"}, "values": {"magnetic_order": "ferromagnetic", "kind_of_order_is_decided_in_this_method": true, "net_moment_μB_per_formula_unit": 9.04, "magnetisation_T": 0.67, "site_moments_μB": {"Co": 2.28, "Ni": 1.03, "Rh1": 0.47, "Rh2": 0.62, "Rh3": 0.58, "Rh4": 0.57}, "spin_polarisation_at_fermi_level_percent": -32, "list_of_orders": [{"order": "parallel spins", "energy_meV_per_magnetic_atom": 0}, {"order": "spins opposed in all of the Ni–Ni pairs at 3.72 Å, none of the Co–Co pairs at 3.75 Å and none of the Co–Ni pairs at 3.75 Å", "energy_meV_per_magnetic_atom": 72}, {"order": "spins opposed in none of the Ni–Ni pairs at 3.72 Å, 1/4 of the Co–Co pairs at 3.75 Å and none of the Co–Ni pairs at 3.75 Å", "energy_meV_per_magnetic_atom": 87}, {"order": "Co opposed to Ni (spins opposed in none of the Ni–Ni pairs at 3.72 Å, none of the Co–Co pairs at 3.75 Å and all of the Co–Ni pairs at 3.75 Å)", "energy_meV_per_magnetic_atom": 111}]}, "ground_state": {"method": "r²SCAN", "program": "dft", "energy_above_hull_meV_per_atom": 24}, "notes_on_the_results": {"notes": ["By their coarse meshes of k-points, the list's energies can be several meV off.", "The polarisation is averaged over about 0.1 eV, and is negative since it favours the minority spin.", "This is the lowest state found from 15 collinear starts. The list's distances and energies, per Co or Ni atom, are from rougher runs with fewer k-points, on the structure relaxed from parallel spins. With the two compared states relaxed and with the full k-points, the best other state lies 77 meV per Co or Ni atom higher. The list leaves out further states, from +166 up."]}}